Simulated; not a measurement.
{"material": "amorphous Ge₅₀Sb₁₀Sn₁₀Te₃₀", "nominal_atomic_percent": {"Ge": 50.0, "Sb": 10.0, "Sn": 10.0, "Te": 30.0}, "how_its_cells_were_made": "A learned potential (a NEP) cooled 6 melts of about 100 atoms (starting temperature 1200 K) at 0.7 K/ps, under 0.3 GPa, and another, PET-MAD, annealed them. VASP, in r²SCAN+rVV10 without spin, then relaxed each glass's atoms and volume at 0 K. The melts were cooled under a load, which was chosen to bring six trial glasses near their measured densities. So fast a quench leaves more disorder than a real glass has, and the composition may really crystallise or unmix.", "cells": 6, "density": {"method": "The volume that VASP's r²SCAN+rVV10 gave after the learned potential's quench.", "known_error": "It was about 4% under the measured density in 32 chalcogenide glasses and films.", "g_per_cm3": 5.68}, "thermal_conductivity": {"method": "Calculated by the harmonic theory of Allen and Feldman, in r²SCAN+rVV10 without spin, by our plane-wave PAW DFT code. That relaxed each cell's atoms again at its volume, to 0.003 eV/Å, and found its force constants by perturbation theory, at 300 eV and Γ. They were interpolated to 4×4×4 wavevectors. The long-ranged forces of the Born charges are left out in every cell, where the filled and empty levels at that k-point, which may be a defect's, lie within 0.5 eV, and the levels there are smeared by 0.05 eV. A mode's diffusivity sums its couplings to the others by the heat flux, and we gave that sum's delta function a Gaussian's standard deviation of 0.35 to 0.37 meV, which is four spacings of the lower half of the modes. The modes have Bose–Einstein statistics, and the structure is frozen at every temperature. Anharmonicity, the long free paths of sound waves, any electrons' heat and a film's interfaces are left out.", "known_error": "It usually reads low, and it failed its check on changes. For about 35 chalcogenide glasses and films at room temperature, it gave a median of about 0.75 of the measured value, and 0.6 to 1.15 for eight in ten. Most bulk selenides read about 0.7, as did Ge₂Sb₂Te₅, the best-measured film, while one laboratory's films and two Te-rich glasses mostly read high. It followed the changes among bulk Ge–Ga–Se glasses, but among like tellurides it did worse than assuming none. Other temperatures are unchecked, and many such glasses soften or crystallise below 600 K.", "numerical_tests": "In tests on about ten chalcogenide cells, another k-point moved the value at 300 K by up to 4%, and the recommended 500 eV by about 1% at most. Leaving out the Born charges' forces lowered it by 2 to 6%. VASP's force constants, with our own sum, gave 7% more in one cell. Twice the atoms moved GeSe₂'s by −1 ± 3%.", "cautions": ["Some of these results are doubtful; see the notes after them."], "at_300_k_w_per_m_k": 0.197, "its_standard_error_over_the_cells": 0.005, "by_cell_at_300_k_w_per_m_k": {"1": 0.193, "2": 0.217, "3": 0.2, "4": 0.18, "5": 0.189, "6": 0.203}, "thermal_diffusivity_at_300_k_mm2_per_s": 0.142, "by_temperature_w_per_m_k": {"100 K": 0.179, "150 K": 0.189, "200 K": 0.194, "250 K": 0.196, "300 K": 0.197, "400 K": 0.198, "500 K": 0.199, "600 K": 0.199}, "notes_on_the_results": {"cautions": ["In cell 6, some interpolated modes away from Γ are imaginary, and are left out."]}}, "minimum_thermal_conductivity": {"method": "Cahill and Pohl's formula, for comparison, with the speeds of sound from Voigt's averages of VASP's r²SCAN+rVV10 elastic constants. For those a learned potential proposed how the ions follow a strain.", "known_error": "It reads high. For about 35 chalcogenides, the value at 300 K was a median 1.3 times the measured one, and 1.1 to 2.1 for eight in ten. Such cells' Young's moduli average about 14% under the measured ones, so the speeds are probably a little low.", "longitudinal_and_transverse_speeds_km_per_s": [3.08, 1.72], "at_300_k_w_per_m_k": 0.38, "at_high_temperature_w_per_m_k": 0.39}, "thermodynamics": {"method": "Our harmonic sums over the same r²SCAN+rVV10 modes of our DFT code, at constant volume.", "known_error": "They weren't checked against measurements. They leave out anharmonicity, expansion, the glass transition and the configurational entropy.", "heat_capacity_j_per_g_k": {"100 K": 0.189, "150 K": 0.219, "200 K": 0.232, "250 K": 0.239, "300 K": 0.243, "400 K": 0.247, "500 K": 0.249, "600 K": 0.25}, "vibrational_entropy_at_300_k_j_per_k_and_mole_of_atoms": 43.0, "zero_point_energy_mev_per_atom": 23.4}, "vibrations": {"method": "Our sums over the same harmonic r²SCAN+rVV10 modes and Allen–Feldman diffusivities of our DFT code, with the cells pooled. A participation ratio is 1 where all atoms share a mode's energy equally.", "known_error": "They weren't checked against measurements. In four cells of various glasses, VASP's wavenumbers agreed within about 5 cm⁻¹ (root mean square). So small a cell describes the lowest band poorly, and overstates a localised mode's participation ratio.", "columns": ["per cent of the modes", "their mean diffusivity in mm²/s", "per cent of the conductivity at 300 K", "their mean participation ratio at Γ"], "by_wavenumber_per_cm": {"0 to 20": [1.2, 0.845, 7.6, 0.25], "20 to 40": [7.9, 0.319, 18.3, 0.36], "40 to 60": [13.2, 0.25, 24.1, 0.45], "60 to 80": [14.3, 0.204, 21.2, 0.49], "80 to 100": [10.1, 0.14, 10.1, 0.41], "100 to 120": [6.2, 0.11, 4.8, 0.26], "120 to 140": [7.3, 0.091, 4.7, 0.27], "140 to 160": [6.6, 0.069, 3.2, 0.25], "160 to 180": [6.8, 0.043, 2.0, 0.2], "180 to 200": [6.4, 0.032, 1.4, 0.16], "200 to 220": [5.9, 0.027, 1.1, 0.14], "220 to 240": [4.5, 0.023, 0.7, 0.13], "240 to 260": [5.1, 0.018, 0.6, 0.13], "260 to 280": [3.4, 0.009, 0.2, 0.08], "280 to 300": [1.1, 0.005, 0.0, 0.05]}}, "run_times": ["r²SCAN+rVV10 relaxation, perturbation theory and Allen–Feldman sums in our DFT code, 6 runs (100 atoms): 855 to 1,135 s each on 16 vCPUs (AMD EPYC)."]}